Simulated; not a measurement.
{"formula": "K2O2", "space_group": "Cmce", "property": "phonon spectrum", "method": {"name": "harmonic phonons by finite displacements in r²SCAN", "program": "The DFT code for the forces and phonopy 4.13 for the interpolation, with our own scripts for the force constants and sums", "known_error": "In our tests of r²SCAN on insulators without moments, the highest optical frequency at Γ, without any longitudinal shift, was typically 1.3% from the measured one (91 crystals) and the entropy at 298 K 1.2% (62), with nine in ten within about 6 and 4%, but one soft polar mode was 30% too low."}, "notes": ["The force constants are from frozen waves at 8 distinct wavevectors, on a superlattice that is at least 13 Å across.", "The LO–TO splitting is from Born charges and ε∞ found by perturbation theory with r²SCAN.", "The sums over the modes are given whether or not the crystal survives to each temperature, and leave out anharmonicity and thermal expansion.", "An instability between the calculated wavevectors could be missed, as could a weak one to a uniform strain.", "The Debye temperature is that of a Debye spectrum with the same mean frequency, and can lie far from the usual one, which rests on the sound waves.", "The dispersion's lines are in the reciprocal axes of the conventional cell, and run from Γ up to the wave that doubles the primitive cell. A point with * is interpolated, which is least sure for the lowest branches, and can make a real mode imaginary. At ζ = 0 the longitudinal modes have their shift for that direction.", "Wavevectors q are in the reciprocal axes of the conventional cell.", "The remaining notes are on the crystal's structure and ground state.", "The gap in r²SCAN is typically 20 to 30% too narrow, by our tests."], "values": {"has_imaginary_modes": false, "highest_frequency_cm-1": 841, "optical_frequencies_at_gamma_cm-1": [91, 104, 117, 126, 140, 151, 157, 158, 207, 210, 214, 221, 224, 224, 226, 242, 263, 278, 290, 841, 841], "frequencies_at_zone_boundary_cm-1": {"q = (0, 0, 1/2)": [63, 63, 69, 69, 113, 113, 126, 126, 148, 148, 159, 159, 217, 217, 225, 225, 228, 228, 284, 284, 310, 310, 841, 841], "q = (1/2, 1/2, 1/2)": [76, 76, 92, 92, 115, 115, 140, 140, 150, 150, 193, 193, 211, 211, 213, 213, 233, 233, 269, 269, 285, 285, 841, 841], "q = (1, 0, 0)": [77, 91, 100, 115, 119, 128, 129, 133, 137, 151, 191, 197, 197, 203, 216, 219, 226, 243, 274, 274, 284, 287, 840, 841], "q = (1/2, 1/2, 0)": [89, 89, 94, 94, 126, 126, 139, 139, 154, 154, 168, 168, 211, 211, 215, 215, 238, 238, 279, 279, 285, 285, 841, 841], "q = (1, 0, 1/2)": [92, 92, 106, 106, 113, 113, 148, 148, 162, 162, 197, 197, 205, 205, 212, 212, 243, 243, 248, 248, 286, 286, 840, 840]}, "dispersion_cm-1": {"(ζ, 0, 0)": {"ζ = 0": [0, 0, 0, 91, 109, 117, 126, 140, 151, 157, 158, 207, 210, 214, 221, 224, 224, 242, 263, 278, 290, 337, 841, 841], "ζ = 1/4*": [31, 33, 66, 102, 110, 119, 125, 141, 152, 159, 160, 197, 209, 211, 222, 224, 225, 241, 257, 279, 289, 332, 841, 841], "ζ = 1/2*": [60, 64, 111, 113, 123, 124, 127, 138, 148, 156, 166, 186, 202, 208, 217, 220, 228, 247, 248, 283, 287, 317, 841, 841], "ζ = 3/4*": [79, 86, 103, 114, 119, 126, 133, 136, 141, 161, 188, 188, 195, 200, 211, 219, 227, 243, 266, 284, 286, 293, 840, 841], "ζ = 1": [77, 91, 100, 115, 119, 128, 129, 133, 137, 151, 191, 197, 197, 203, 216, 219, 226, 243, 274, 274, 284, 287, 840, 841]}, "(0, ζ, 0)": {"ζ = 0": [0, 0, 0, 91, 104, 117, 126, 140, 151, 157, 158, 207, 210, 214, 221, 224, 226, 242, 260, 278, 290, 332, 841, 841], "ζ = 1/4*": [29, 31, 55, 90, 106, 128, 132, 141, 147, 156, 158, 205, 208, 211, 218, 226, 230, 243, 250, 278, 290, 327, 840, 841], "ζ = 1/2*": [54, 64, 89, 110, 110, 131, 138, 140, 149, 152, 155, 203, 203, 206, 218, 226, 229, 244, 246, 280, 288, 311, 840, 841], "ζ = 3/4*": [71, 90, 97, 111, 118, 123, 136, 144, 147, 150, 166, 198, 199, 211, 212, 219, 226, 243, 266, 282, 286, 289, 840, 841], "ζ = 1": [77, 91, 100, 115, 119, 128, 129, 133, 137, 151, 191, 197, 197, 203, 216, 219, 226, 243, 274, 274, 284, 287, 840, 841]}, "(0, 0, ζ)": {"ζ = 0": [0, 0, 0, 91, 104, 117, 133, 140, 151, 157, 158, 207, 210, 221, 224, 224, 226, 227, 263, 278, 290, 332, 841, 841], "ζ = 1/8*": [18, 18, 31, 89, 106, 110, 138, 140, 150, 155, 156, 198, 211, 222, 223, 224, 227, 227, 270, 278, 289, 331, 841, 841], "ζ = 1/4*": [35, 36, 60, 83, 98, 110, 139, 146, 148, 150, 151, 181, 212, 221, 224, 224, 226, 228, 279, 285, 288, 326, 841, 841], "ζ = 3/8*": [50, 53, 74, 83, 89, 116, 134, 135, 147, 149, 153, 168, 215, 219, 225, 226, 226, 228, 281, 286, 298, 319, 841, 841], "ζ = 1/2": [63, 63, 69, 69, 113, 113, 126, 126, 148, 148, 159, 159, 217, 217, 225, 225, 228, 228, 284, 284, 310, 310, 841, 841]}}, "density_of_states": {"bin_width_cm-1": 50, "percent_of_modes": [1, 12, 23, 14, 25, 15, 2, 0, 0, 0, 0, 0, 0, 0, 0, 0, 8]}, "mean_frequency_cm-1": 235, "mean_frequency_by_element_cm-1": {"K": 143, "O": 327}, "debye_temperature_of_the_mean_frequency_K": 451, "widest_gap_cm-1": 503, "branch_groups": [{"branches": 22, "range_cm-1": [0, 337], "kinetic_energy_percent": {"K": 55, "O": 45}}, {"branches": 2, "range_cm-1": [840, 841], "kinetic_energy_percent": {"O": 100}}], "zero_point_energy_meV_per_atom": 43.7, "vibrational_free_energy_meV_per_atom": {"50 K": 43, "100 K": 40, "200 K": 25, "298 K": -1, "600 K": -120, "1000 K": -335}, "vibrational_entropy_J_per_K_mol_atoms": {"50 K": 2.4, "100 K": 8.9, "200 K": 20.7, "298 K": 29.1, "600 K": 45.2, "1000 K": 57.7}, "isochoric_heat_capacity_J_per_K_mol_atoms": {"50 K": 5.5, "100 K": 13.6, "200 K": 19.8, "298 K": 21.9, "600 K": 24.0, "1000 K": 24.6}, "isochoric_specific_heat_at_298_K_J_per_g_K": 0.796, "mean_on_site_force_constant_N_per_m": {"K": 54, "O": 153}, "rms_displacement_along_one_axis_at_298_K_Å": {"K": 0.125, "O": 0.121}, "rms_displacement_along_one_axis_at_0_K_Å": {"K": 0.059, "O": 0.069}, "rms_displacement_by_axis_at_298_K_Å": {"K": {"a": 0.125, "b": 0.123, "c": 0.129}, "O": {"a": 0.13, "b": 0.114, "c": 0.119}}}, "measured": ["The measured highest Raman-active phonon that isn't an LO mode is 762 cm⁻¹, at room temperature, by Raman scattering (quoted by Tian et al., arXiv:1901.06784, 2019).", "A measured frequency includes anharmonicity, which a harmonic one leaves out, and a mode that the measurement doesn't see can lie higher.", "Measured: heat capacity 115 J/(mol K) (298 K).", "Measured: heat capacity 110 J/(mol K) (298 K).", "Measured: heat capacity 95.38 J/(mol K) (298 K).", "Measured: highest zone-centre phonon 762 cm⁻¹ (powder, Raman)."], "structure": {"cell": {"a": 6.694, "b": 6.961, "c": 6.45}, "sites": [["K", "8e", 0.25, 0.159, 0.25], ["O", "8f", 0, 0.0874, 0.5687]], "relaxed_in": "r²SCAN", "starting_structure": "a measured one from the Crystallography Open Database"}, "ground_state": {"method": "r²SCAN", "program": "dft", "energy_above_hull_meV_per_atom": 0, "magnetic_order": "none"}, "notes_on_the_results": {"notes": ["The optical frequencies at Γ are without the shift of the longitudinal modes, which takes none above the highest.", "The zone's boundary is listed only where a wave doubles the cell. The softest mode there has 84% of its kinetic energy on K and 16% on O, and moves the atoms mostly along a. K moves furthest."]}, "run_times": {"this_property": ["r²SCAN single point, 9 runs (8 atoms, 128 k-points): 11 to 16 s each on 4 vCPUs (AMD EPYC), summing to 2.2 min.", "r²SCAN single point, 37 runs: from 7 s (16 atoms, 64 k-points) to 22 s (32 atoms, 32 k-points) on 16 vCPUs, summing to 7.4 min.", "r²SCAN DFPT permittivity and Born charges with their ground state (8 atoms, 72 k-points, further k-points of its own for the field's response): 15 s on 4 vCPUs (AMD EPYC).", "phonopy, phonon spectrum and thermal properties from given force constants (8 atoms): 2 s on 4 vCPUs (AMD EPYC).", "phonopy, phonon density of states from given force constants (8 atoms): 2 s on 4 vCPUs (AMD EPYC).", "phonopy, phonon dispersion from given force constants (8 atoms): 2 s on 4 vCPUs (AMD EPYC).", "Together these used 2.1 vCPU-hours."]}}